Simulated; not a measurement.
{"formula": "Sc2Ni3Ge", "space_group": "P6_3/mmc", "property": "relaxed structure and formation energy", "method": {"name": "r²SCAN", "program": "dft", "known_error": "On alloys and other crystals with few anions or none in our tests, it missed measured formation enthalpies by 0.05 eV per atom and volumes by 1.5% on average. Its competing phases and elements may have used any of our builds. Put on one zero, their energies agreed within 0.13 meV per atom in nine of ten, but about one magnetic run in fifty ended in another state."}, "notes": ["A learned potential took the relaxation's first steps, and DFT finished it. No distortion of lower symmetry was looked for, except any that an order of spins or orbitals brings, so the crystal may be unstable against one.", "The hull is built from a list of measured and predicted phases of these elements, in the same method. Most of those were relaxed by a learned potential and then loosely by DFT, which in a few left the potential's cell as it was.", "In our tests the cohesive energies of 22 transition metals missed by 0.4 eV per atom on average, and a compound carries its elements' errors in proportion.", "The states at the Fermi level are averaged over about 0.1 eV.", "The formation energy is relative to hcp Sc (ferromagnetic in r²SCAN, unlike the real metal; the moments lower that metal by about 40 meV per Sc atom), ferromagnetic fcc Ni and diamond Ge.", "Our list of phases has no other structure of this formula, so none was compared."], "values": {"formation_energy_eV_per_atom": -0.66, "energy_above_hull_meV_per_atom": 9, "cohesive_energy_eV_per_atom": 4.98, "band_gap_eV": 0.0, "states_at_fermi_level_per_eV_per_atom": 0.46, "unenhanced_sommerfeld_coefficient_mJ_per_K2_per_mol_of_atoms": 1.09, "density_g_per_cm3": 6.68, "volume_Å3_per_atom": 14.03, "magnetic_order": "none", "dimensions_of_bonding": 3, "is_polar": false, "nearest_neighbours_Å": {"Ni–Ge": 2.44, "Ni–Ni": 2.44, "Sc–Ni": 2.8}, "neighbours": {"Sc": "9 Ni (3 at 2.80 and 6 at 2.90 Å), 3 Ge at 2.92 Å and 4 Sc (1 at 2.95 and 3 at 3.03 Å)", "Ni": "4 Ni (2 at 2.44 and 2 at 2.55 Å), 2 Ge at 2.44 Å and 6 Sc (2 at 2.80 and 4 at 2.90 Å) [icosahedron]", "Ge": "6 Ni at 2.44 Å and 6 Sc at 2.92 Å [icosahedron]"}, "shortest_distances_of_other_pairs_Å": {"Ge–Ge": 3.9}, "lowest_mixture_of_other_formulas": [{"formula": "ScNi2", "space_group": "Fd-3m", "share_of_atoms": 0.5, "formation_energy_eV_per_atom": -0.488, "structure_is_from": "the Materials Project"}, {"formula": "ScNiGe", "space_group": "Pnma", "share_of_atoms": 0.5, "formation_energy_eV_per_atom": -0.849, "structure_is_from": "the Materials Project"}], "energy_above_that_mixture_meV_per_atom": 9}, "structure": {"cell": {"a": 4.992, "c": 7.799}, "sites": [["Sc", "4f", "1/3", "2/3", 0.0607], ["Ni", "6h", 0.8298, 0.6596, 0.25], ["Ge", "2a", 0, 0, 0]], "relaxed_in": "r²SCAN", "before_relaxation": {"source": "a calculated one from the Alexandria database", "space_group": "P6_3/mmc", "cell": {"a": 5.035, "c": 7.875}, "sites": [["Sc", "4f", "1/3", "2/3", 0.0598], ["Ni", "6h", 0.8294, 0.6588, 0.25], ["Ge", "2a", 0, 0, 0]]}}, "notes_on_the_results": {"notes": ["The relaxed crystal is itself among the listed phases, one from Alexandria.", "No lower state came from starting with parallel or opposed spins."]}, "run_times": {"relaxation_and_ground_state": ["The learned potential PET-OMat, first guess at the structure, which DFT may not use (12 atoms): 11 s on 4 vCPUs (AMD EPYC).", "r²SCAN single point, 10 runs (12 atoms): from 8 s (240 k-points, light settings) to 39 s (245 k-points, spin-polarised, light settings) on 4 vCPUs (AMD EPYC), summing to 2.8 min.", "r²SCAN single point, 2 runs (24 atoms, 120 k-points, spin-polarised, light settings): 26 s each on 16 vCPUs (AMD EPYC).", "r²SCAN relaxation (12 atoms, 320 k-points, 6 steps): 9 s on 16 vCPUs (AMD EPYC).", "r²SCAN single point with band energies (12 atoms, 320 k-points, bands at 129 k-points): 10 s on 16 vCPUs (AMD EPYC).", "Together these used 31 vCPU-minutes."]}}